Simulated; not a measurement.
{"material": "amorphous Zr₄₆Sc₂₂Hf₁₈Al₁₄ oxide", "family": "amorphous high-κ oxides", "design": {"base": "Zr", "second": "Al", "second_percent": 14, "third": "Hf", "third_percent": 18, "fourth": "Sc", "fourth_percent": 22, "nitrogen": 0}, "nominal_atomic_percent": {"Al": 4.96, "Hf": 6.38, "O": 64.54, "Sc": 7.8, "Zr": 16.31}, "method": "One cell of this glass, which learned potentials quenched from the melt and DFT then relaxed. One cell's values scatter about the glass's. Springs kept the hot anions from pairing. So fast a quench leaves more disorder than a real glass has, and the composition may really crystallise or unmix. VASP then calculated the cells in r²SCAN+rVV10 at one k-point, without spin. A learned potential proposes how the ions follow a strain or a field, and directions in which it slides are pinned. That can leave one cell's modulus a fifth too high. The moduli are Voigt's averages, an upper bound. Neighbours are counted within 1.32 times the cation's usual distance to its three nearest anions, and their means are over the cations. The mean bond length averages each kind of bond's median. The formation energy is from the elements' crystals and molecules, with no correction. The electrons' responses are plain r²SCAN's. The spectrum is of independent electrons on a finer mesh, with the empty bands raised by HSE06's shift. Tauc's line is fitted where α is 30,000 to 200,000 per cm, and no gap is given where it ends well below the cells' lowest transitions. The index is at 633 nm, from ε∞ in a finite field, with that spectrum's dispersion.", "check_against_measurements": {"summary": "Against measurements on dense films and bulk glasses of oxides and oxynitrides, this method's mean error, and its root-mean-square error in a change, were: density 1% low and 5% (45 cases); Young's modulus 18% low and 21% (29 cases); index 1% high and 3% (34 cases); dielectric constant κ 3% low and 37% (76 cases); Tauc gap 13% low and 23% (31 cases, and 1 with no value). Over amorphous materials of all sorts, they were 1% high and 2% for 50 bond lengths, and 1% high and 13% for 53 coordination numbers. No formation energy or thermal conductivity was compared.", "properties": {"density": {"bar": "met", "least_change_taken_as_resolved": "12%"}, "Young's modulus": {"bar": "missed, with an error in a change of 21% (23% among films), against a bar of 11% and 64% for predicting no change", "least_change_taken_as_resolved": "26%"}, "refractive index": {"bar": "missed, with an error in a change of 4.1% among films, against a bar of 3.5% and 19% for predicting no change", "least_change_taken_as_resolved": "7%"}, "dielectric constant κ": {"bar": "missed, with an error in a change of 37% (45% among films), against a bar of 15% and 90% for predicting no change", "least_change_taken_as_resolved": "57%"}, "Tauc gap": {"bar": "missed, with an error in a change of 23%, against a bar of 9% and 39% for predicting no change", "least_change_taken_as_resolved": "26%"}, "mean bond length": {"bar": "missed, with an error in a change of 2.7% among films, against a bar of 2% and 22% for predicting no change", "least_change_taken_as_resolved": "4%"}, "mean coordination number": {"bar": "missed, with an error in a change of 13% (15% among films), against a bar of 10% and 69% for predicting no change", "least_change_taken_as_resolved": "17%"}}}, "known_limit": "In the comparison with measurements, five of nine films with much La or Zr had a calculated κ of 1.6 to 1.8 times the measured one, though two of LaLuO₃ had a third too little. So a rise in κ that comes from adding either may not be real.", "atoms_in_the_cell": {"Al": 5, "Hf": 6, "O": 62, "Sc": 7, "Zr": 16}, "density_g_per_cm3": 5.697, "youngs_modulus_gpa": 150.167, "mean_coordination": 6.059, "mean_bond_length_angstrom": 2.086, "formation_energy_ev_per_atom": -3.644, "static_dielectric_constant": 20.25, "refractive_index": 2.099, "tauc_gap_ev": 5.203, "bulk_modulus_gpa": 142.433, "shear_modulus_gpa": 56.697, "electronic_dielectric_constant": 4.268, "hse06_gap_between_levels_at_gamma_ev": 5.107, "failures": [], "structure_from_the_learned_potential": {"cubic_cell_side_angstrom": 10.509, "positions_angstrom": {"Al": [[4.865, 1.023, 2.896], [1.059, 9.559, 4.652], [3.977, 9.048, 1.436], [4.765, 2.01, 6.081], [0.552, 1.887, 7.568]], "Hf": [[3.126, 1.984, 9.242], [9.078, 1.61, 0.236], [2.163, 1.897, 4.555], [8.488, 4.597, 2.087], [8.556, 5.393, 7.46], [0.013, 4.368, 4.621]], "O": [[8.082, 8.401, 10.415], [2.46, 9.946, 1.005], [9.854, 5.514, 0.904], [4.324, 6.076, 4.468], [3.951, 2.961, 7.629], [2.71, 2.432, 0.613], [4.284, 7.87, 0.107], [1.629, 5.893, 2.722], [6.865, 5.278, 6.262], [2.437, 8.337, 8.412], [7.478, 6.772, 8.505], [2.222, 0.15, 5.56], [10.234, 8.678, 8.338], [4.326, 4.85, 1.802], [3.909, 0.165, 9.495], [9.912, 1.225, 6.353], [3.643, 3.065, 5.198], [1.198, 8.39, 3.294], [5.304, 2.557, 9.638], [1.309, 3.339, 3.377], [9.061, 3.257, 3.578], [6.857, 5.539, 0.996], [6.728, 7.126, 4.219], [0.077, 0.172, 0.28], [6.237, 2.84, 6.529], [9.049, 8.234, 2.46], [1.83, 8.222, 5.783], [0.665, 0.634, 3.56], [2.026, 5.033, 0.088], [6.789, 4.651, 3.283], [1.292, 7.641, 0.201], [1.548, 3.246, 8.468], [5.116, 0.886, 4.644], [0.133, 2.758, 0.902], [7.422, 0.19, 7.616], [5.625, 2.382, 2.198], [4.978, 5.499, 9.595], [7.633, 1.518, 5.193], [1.133, 3.002, 6.017], [9.519, 5.911, 3.607], [7.413, 0.411, 10.417], [3.117, 1.261, 2.896], [1.511, 5.583, 5.482], [4.405, 5.444, 6.949], [7.635, 3.909, 8.468], [8.707, 0.683, 2.157], [7.445, 8.389, 6.354], [1.728, 0.682, 8.282], [4.75, 8.71, 5.996], [4.866, 0.537, 7.118], [2.183, 5.905, 8.036], [9.573, 6.794, 6.182], [7.481, 9.709, 3.985], [7.876, 3.173, 0.806], [9.091, 3.917, 6.07], [5.304, 10.189, 1.835], [3.848, 7.859, 2.752], [10.252, 5.618, 8.475], [6.287, 7.877, 1.655], [9.839, 9.412, 5.012], [6.046, 8.897, 8.941], [9.668, 2.145, 8.808]], "Sc": [[2.453, 4.199, 1.837], [3.227, 9.626, 7.014], [0.315, 4.266, 9.891], [7.327, 3.643, 4.895], [5.581, 6.813, 5.903], [1.316, 9.497, 9.709], [8.297, 2.054, 7.172]], "Zr": [[6.339, 10.055, 5.765], [5.825, 0.349, 9.111], [2.558, 7.022, 4.123], [5.661, 4.252, 7.98], [7.533, 9.513, 1.618], [0.193, 7.151, 1.843], [5.775, 3.672, 0.823], [5.519, 6.337, 2.784], [2.934, 6.638, 9.772], [8.61, 7.787, 4.526], [8.168, 8.752, 8.335], [6.284, 7.15, 10.224], [1.424, 1.068, 1.608], [2.613, 4.346, 6.805], [9.081, 0.67, 4.178], [0.772, 7.208, 7.303]]}}, "structure_relaxed_by_dft": {"cubic_cell_side_angstrom": 10.5, "positions_angstrom": {"Al": [[4.85, 1.046, 2.877], [1.058, 9.551, 4.65], [3.972, 9.039, 1.443], [4.746, 2.008, 6.07], [0.545, 1.878, 7.545]], "Hf": [[3.114, 1.984, 9.226], [9.059, 1.598, 0.212], [2.151, 1.904, 4.553], [8.507, 4.574, 2.078], [8.535, 5.392, 7.46], [10.496, 4.355, 4.637]], "O": [[8.085, 8.375, 10.409], [2.453, 9.936, 1.028], [9.868, 5.508, 0.901], [4.328, 6.07, 4.479], [3.941, 2.964, 7.612], [2.665, 2.432, 0.596], [4.285, 7.855, 0.126], [1.665, 5.903, 2.713], [6.835, 5.257, 6.269], [2.445, 8.31, 8.4], [7.455, 6.774, 8.485], [2.236, 0.142, 5.528], [10.223, 8.664, 8.333], [4.348, 4.85, 1.811], [3.869, 0.142, 9.477], [9.894, 1.228, 6.318], [3.634, 3.077, 5.191], [1.206, 8.39, 3.291], [5.277, 2.53, 9.627], [1.288, 3.348, 3.378], [9.053, 3.223, 3.589], [6.893, 5.532, 0.991], [6.735, 7.118, 4.234], [0.102, 0.196, 0.232], [6.223, 2.827, 6.527], [9.051, 8.217, 2.457], [1.811, 8.22, 5.788], [0.671, 0.64, 3.563], [2.052, 5.014, 0.104], [6.814, 4.66, 3.282], [1.314, 7.626, 0.196], [1.542, 3.234, 8.466], [5.093, 0.894, 4.627], [0.085, 2.775, 0.91], [7.4, 0.196, 7.616], [5.634, 2.394, 2.187], [4.988, 5.465, 9.607], [7.602, 1.506, 5.186], [1.119, 2.995, 6.022], [9.528, 5.889, 3.593], [7.411, 0.387, 10.396], [3.11, 1.326, 2.877], [1.499, 5.575, 5.48], [4.385, 5.475, 6.967], [7.618, 3.895, 8.469], [8.74, 0.669, 2.13], [7.439, 8.394, 6.351], [1.743, 0.677, 8.226], [4.743, 8.714, 5.979], [4.848, 0.544, 7.112], [2.155, 5.878, 8.05], [9.554, 6.769, 6.174], [7.474, 9.706, 3.961], [7.863, 3.157, 0.793], [9.058, 3.906, 6.074], [5.287, 10.195, 1.827], [3.867, 7.874, 2.777], [10.225, 5.603, 8.48], [6.292, 7.87, 1.665], [9.829, 9.413, 4.988], [6.039, 8.884, 8.95], [9.654, 2.117, 8.776]], "Sc": [[2.483, 4.197, 1.868], [3.213, 9.622, 7.01], [0.331, 4.272, 9.903], [7.299, 3.63, 4.889], [5.584, 6.825, 5.924], [1.358, 9.488, 9.711], [8.275, 2.054, 7.159]], "Zr": [[6.333, 10.057, 5.741], [5.797, 0.342, 9.11], [2.566, 7.028, 4.132], [5.651, 4.248, 7.959], [7.534, 9.496, 1.629], [0.21, 7.144, 1.842], [5.792, 3.681, 0.797], [5.526, 6.335, 2.804], [2.951, 6.615, 9.765], [8.613, 7.781, 4.522], [8.161, 8.765, 8.339], [6.289, 7.14, 10.222], [1.402, 1.081, 1.608], [2.599, 4.351, 6.804], [9.076, 0.694, 4.164], [0.762, 7.192, 7.309]]}}, "run_times": ["melt and quench on the learned potential PET-MAD-S 1.6 (with VASP's single points, to correct its pressure), 6 runs (96 to 101 atoms): 3,001 to 7,954 s each on 4 vCPUs (AMD EPYC, Intel Xeon).", "r²SCAN+rVV10 relaxation in VASP, 6 runs (96 to 101 atoms): 304 to 2,098 s each on 16 vCPUs (AMD EPYC, Intel Xeon).", "r²SCAN response to a field in VASP, 4 runs (96 to 101 atoms): 1,103 to 2,402 s each on 16 vCPUs (AMD EPYC).", "r²SCAN+rVV10 force constants in VASP, 4 runs (96 to 101 atoms): 690 to 1,096 s each on 16 vCPUs (AMD EPYC, Intel Xeon).", "r²SCAN+rVV10 elastic constants in VASP, 6 runs (96 to 101 atoms): 763 to 1,157 s each on 16 vCPUs (AMD EPYC).", "HSE06 levels in VASP, 4 runs (96 to 101 atoms): 127 to 237 s each on 16 vCPUs (AMD EPYC).", "r²SCAN optical spectrum in VASP, 4 runs (96 to 101 atoms): 633 to 1,221 s each on 16 vCPUs (AMD EPYC, Intel Xeon)."]}